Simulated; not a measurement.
{"material": "amorphous Sb₁₅Te₆₅S₂₀", "nominal_atomic_percent": {"S": 20.0, "Sb": 15.0, "Te": 65.0}, "how_its_cells_were_made": "A learned potential (a NEP) cooled 6 melts of about 100 atoms (starting temperature 1200 K) at 0.7 K/ps, under 0.3 GPa, and another, PET-MAD, annealed them. VASP, in r²SCAN+rVV10 without spin, then relaxed each glass's atoms and volume at 0 K. The melts were cooled under a load, which was chosen to bring six trial glasses near their measured densities. So fast a quench leaves more disorder than a real glass has, and the composition may really crystallise or unmix.", "cell": "Number 1 of 6. One cell's values scatter about the glass's.", "atoms_in_the_cell": {"S": 20, "Sb": 14, "Te": 64}, "structure": {"method": "A learned potential's quench, last relaxed in r²SCAN+rVV10 by our DFT code.", "cubic_cell_side_angstrom": 14.924, "positions_angstrom": {"S": [[4.57, 13.92, 10.79], [9.21, 9.75, 5.51], [4.34, 3.73, 11.33], [12.15, 0.9, 9.47], [13.88, 9.22, 4.0], [11.68, 14.48, 6.39], [1.32, 6.76, 14.82], [12.89, 4.49, 0.86], [12.85, 2.59, 12.63], [1.12, 4.2, 2.3], [13.3, 6.23, 12.82], [1.66, 6.38, 11.34], [5.05, 13.1, 7.49], [12.58, 10.98, 6.92], [14.39, 8.05, 7.23], [14.46, 12.73, 4.67], [13.57, 5.46, 4.52], [0.63, 1.78, 10.1], [1.19, 3.41, 13.34], [14.81, 13.92, 8.02]], "Sb": [[2.8, 5.28, 13.32], [14.29, 1.67, 7.98], [3.23, 14.27, 8.63], [12.72, 7.61, 5.48], [6.62, 4.76, 11.3], [13.7, 0.63, 11.42], [14.38, 6.03, 2.11], [14.52, 2.7, 1.09], [14.5, 4.27, 11.63], [6.08, 12.42, 9.64], [0.23, 7.85, 12.86], [14.84, 10.31, 6.05], [12.48, 13.38, 8.45], [12.03, 12.51, 4.96]], "Te": [[4.92, 0.06, 4.9], [9.81, 10.85, 2.61], [9.49, 6.24, 4.24], [7.95, 0.59, 6.55], [7.25, 8.32, 5.6], [6.5, 3.7, 4.83], [3.7, 9.96, 9.49], [10.72, 14.54, 12.66], [12.93, 9.2, 0.14], [5.21, 10.17, 5.13], [0.75, 14.2, 14.3], [9.24, 1.73, 3.47], [11.19, 3.75, 3.9], [13.87, 11.67, 12.28], [8.86, 7.26, 0.23], [10.36, 12.24, 0.3], [8.49, 1.15, 11.89], [11.27, 7.72, 1.91], [11.69, 7.86, 10.96], [6.41, 13.05, 2.0], [13.89, 9.79, 10.23], [7.11, 2.96, 8.87], [10.26, 1.22, 0.91], [4.35, 2.51, 7.63], [6.81, 11.55, 13.02], [7.51, 8.82, 10.8], [3.15, 4.54, 9.19], [8.16, 4.85, 6.99], [0.16, 13.03, 2.12], [1.39, 5.21, 6.74], [2.57, 0.59, 1.09], [4.69, 8.32, 12.78], [4.52, 6.66, 2.68], [12.23, 14.56, 2.27], [11.11, 4.5, 7.31], [5.85, 6.9, 9.61], [10.85, 10.02, 13.44], [4.53, 10.51, 14.41], [9.88, 12.38, 11.13], [2.33, 14.31, 5.55], [1.97, 9.39, 1.41], [4.11, 2.17, 14.27], [3.45, 9.0, 6.86], [4.83, 5.88, 5.34], [6.5, 13.96, 14.26], [10.9, 3.88, 10.01], [1.56, 12.69, 11.85], [7.77, 5.47, 2.23], [1.99, 7.61, 3.56], [2.57, 11.76, 2.7], [9.75, 9.1, 9.22], [14.0, 4.76, 8.31], [9.77, 5.75, 11.67], [8.32, 2.93, 13.98], [8.26, 13.25, 5.03], [7.15, 10.4, 1.91], [6.13, 6.33, 14.1], [13.49, 1.68, 3.69], [6.31, 2.09, 1.08], [4.24, 2.26, 3.36], [1.75, 2.36, 6.12], [8.58, 14.1, 9.07], [1.64, 11.8, 9.0], [8.89, 11.58, 7.22]]}}, "density": {"method": "The volume that VASP's r²SCAN+rVV10 gave after the learned potential's quench.", "known_error": "It was about 4% under the measured density in 32 chalcogenide glasses and films.", "g_per_cm3": 5.25}, "thermal_conductivity": {"method": "Calculated by the harmonic theory of Allen and Feldman, in r²SCAN+rVV10 without spin, by our plane-wave PAW DFT code. That relaxed the cell's atoms again at its volume, to 0.003 eV/Å, and found its force constants by perturbation theory, at 300 eV and Γ. They were interpolated to 4×4×4 wavevectors. The long-ranged forces of the Born charges are left out in this cell, where the filled and empty levels at that k-point, which may be a defect's, lie within 0.5 eV, and the levels there are smeared by 0.05 eV. A mode's diffusivity sums its couplings to the others by the heat flux, and we gave that sum's delta function a Gaussian's standard deviation of 0.3 meV, which is four spacings of the lower half of the modes. The modes have Bose–Einstein statistics, and the structure is frozen at every temperature. Anharmonicity, the long free paths of sound waves, any electrons' heat and a film's interfaces are left out.", "known_error": "It usually reads low, and it failed its check on changes. For about 35 chalcogenide glasses and films at room temperature, it gave a median of about 0.75 of the measured value, and 0.6 to 1.15 for eight in ten. Most bulk selenides read about 0.7, as did Ge₂Sb₂Te₅, the best-measured film, while one laboratory's films and two Te-rich glasses mostly read high. It followed the changes among bulk Ge–Ga–Se glasses, but among like tellurides it did worse than assuming none. Other temperatures are unchecked, and many such glasses soften or crystallise below 600 K.", "cautions": ["Some of these results are doubtful; see the notes after them."], "at_300_k_w_per_m_k": 0.152, "along_x_y_and_z_at_300_k_w_per_m_k": [0.145, 0.152, 0.157], "by_temperature_w_per_m_k": {"100 K": 0.143, "150 K": 0.148, "200 K": 0.15, "250 K": 0.151, "300 K": 0.152, "400 K": 0.152, "500 K": 0.152, "600 K": 0.153}, "notes_on_the_results": {"cautions": ["In this cell, some interpolated modes away from Γ are imaginary, and are left out."]}}, "run_times": ["r²SCAN+rVV10 relaxation, perturbation theory and Allen–Feldman sums in our DFT code (98 atoms): 1,123 s on 16 vCPUs (AMD EPYC)."]}